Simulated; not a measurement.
{"formula": "Zr2TaGa2", "space_group": "P4/mbm", "property": "magnetic ground state among collinear orders", "method": {"name": "r²SCAN", "program": "dft", "known_error": "On metals with no moment on V to Ni or in an f shell in our tests, it told rightly whether a magnet has a net moment or is an antiferromagnet in 4 of 7, gave moments to 7 of 18 that have no magnetic order, and made weak magnets' moments several times too large. Its competing phases and elements may have used any of our builds. Put on one zero, their energies agreed within 0.13 meV per atom in nine of ten, but about one magnetic run in fifty ended in another state."}, "notes": ["The moments are spins alone, and a site's is that within a sphere whose radius is about 0.4 of its atom's shortest bond.", "The values with spin–orbit coupling rest on a further run, with no atom moved and the spins started along c. All the others leave it out.", "The magnetic orders were compared without spin–orbit coupling, which is strong on Ta, and can change which is lowest."], "caution": "Some of these results are doubtful; see the notes after them.", "values": {"magnetic_order": "antiferromagnetic", "kind_of_order_is_decided_in_this_method": true, "net_moment_μB_per_formula_unit": 0.0, "site_moments_μB": {"Ta": [0.44, -0.44]}, "with_spin_orbit": {"sizes_of_spin_moments_μB": {"Ta": 0.43}}, "without_it_on_the_same_k_points": {"sizes_of_spin_moments_μB": {"Ta": 0.45}}, "list_of_orders": [{"order": "the ground state's order (spins opposed in all of the Ta–Ta pairs at 3.70 Å)", "energy_meV_per_magnetic_atom": -7.6}, {"order": "no moments", "energy_meV_per_magnetic_atom": 0}]}, "structure": {"cell": {"a": 7.111, "c": 3.696}, "sites": [["Zr", "4g", 0.1772, 0.6772, 0], ["Ta", "2b", 0, 0, 0.5], ["Ga", "4h", 0.3747, 0.8747, 0.5]], "relaxed_in": "r²SCAN", "starting_structure": "a calculated one from the Alexandria database"}, "ground_state": {"method": "r²SCAN", "program": "dft", "energy_above_hull_meV_per_atom": 55}, "notes_on_the_results": {"notes": ["By their coarse meshes of k-points, the list's energies can be several meV off.", "Spins are opposed in all of the Ta–Ta pairs at 3.70 Å and in none at 5.03 Å. The spins form alternating (001) layers, 3.7 Å apart. DFT often gives a metal weak moments that the real one lacks, so this one's may not be real.", "This is the lowest state found from ten collinear starts. The list's distances and energies, per Ta, are from rougher runs with fewer k-points, on the structure relaxed from parallel spins. With the full k-points, and relaxed only where that promised a gain, this state lies 8.6 meV per Ta below the state without moments. Relaxing this order promised next to no gain, so its structure is the one to which the parallel start relaxed."]}}